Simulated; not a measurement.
{"subject": "Segregation of F as an interstitial to the Σ3 (112)[1-10] symmetric tilt boundary of RhAl (CsCl type)", "series": ["Guests as interstitials at the Σ3 (112)[1-10] symmetric tilt boundary of RhAl (CsCl type), in which the guest changes", "F as an interstitial at the grain boundaries of RhAl (CsCl type), in which the boundary changes"], "method": "Plane-wave PAW r²SCAN, at a cutoff of 570 eV, with no spin–orbit coupling, zero-point energy or entropy. The periodic cell has 192 sites and one guest for every 0.87 nm² of the boundary, 9.9 Å from its images. Its size is fixed, and its second boundary, whose atoms are held, is 14.8 Å away. The learned potential PET-MAD proposed forms at the boundary from 63 starts. r²SCAN relaxed 6 of those forms, mostly the likeliest to be lowest. The perfect crystal, in a cell of 128 sites, was searched likewise. Throughout, the perfect crystal included, the guest is an added atom. It may prefer another sort of site, which isn't compared here. A guest beside a vacancy wasn't tried, and a large one may lie lower there. Relaxations ran to 0.015 eV/Å, looser than the program's default, on 4 k-points with a Gaussian smearing of 0.25 eV. Each energy is a single point on 22 k-points, at a smearing of 0.15 eV, with a search for lower electronic states, extrapolated to no smearing. In those the program solves a few k-points and interpolates to the rest, which isn't its default, and the search's trials take a coarser mesh. The other cells' meshes are about as dense. The other methods are such single points on r²SCAN's lowest structures, scaled to their own volume of RhAl: PBEsol (510 eV, lengths × 0.9977) and RPBE (510 eV, lengths × 1.0142). Neighbours are an element's atoms up to 1.25 times as far as its nearest. A Bader charge is left out where the program warned that the basins are ill-defined. A segregation energy is a form's energy less that of the guest's lowest form in the perfect crystal, so a negative one means that the boundary binds it. The perfect crystal's lowest form was also relaxed in r²SCAN in a cell of 432 sites. That changes its lowest energy by -0.12 eV in r²SCAN, and the segregation energies count from there. PBEsol and RPBE take r²SCAN's change. Whether the guest would dissolve or precipitate isn't tested.", "known_errors": "In our tests on 6 cases in conducting compounds, twice the area moved the lowest segregation energy by 0.03 eV on average (3% of the mean size, and at most 0.05 eV), and the change in the work of separation by 0.02 eV on average (2% of the mean size, and at most 0.03 eV). Harder searches on other potentials found a form over 0.05 eV lower, in the bulk or at the boundary, in 1 of 20 random cases, and on the faces in 1 of 20. The wider cells were of NiAl, RuAl and TiN, the searches were in those, ZrN and TaN, and neither had a silicide or an antisite. An added guest in a conducting compound has many forms. ", "lab_check": "Too few measurements could be compared to pass or fail our segregation energies in conducting compounds. Against the only one, a loosely measured free energy in NiAl, r²SCAN bound the guest too strongly, by 438% of the measured size.", "clean_boundary": {"method": "r²SCAN", "crystal": "CsCl type", "sigma": 3, "disorientation_deg": 60.0, "energy_J_m2": 0.646, "excess_volume_A": 0.18, "work_of_separation_J_m2": 3.93, "roomiest_hole_radius_A": 1.9, "roomiest_hole_radius_in_the_bulk_A": 1.67, "repeat_in_coincidence_cells": 1, "found_by": "A search of 1,212 trials on interatomic potentials, ranked by the learned PET-MAD, varied the grains' slide, the boundary's number of atoms and its repeat, at the crystal's composition. r²SCAN relaxed the lowest candidates, and this is the lowest of those that ended soundly, or the simplest that ties with it."}, "in_the_perfect_crystal": [{"form": "interstitial", "r²SCAN": {"nearest_site_of_the_clean_cell_A": 1.49, "guest_to_neighbours_A": {"Al": [1.77, 1.77], "Rh": [2.35, 2.35, 2.35, 2.35]}, "guest_Voronoi_volume_A3": 9.7, "largest_move_of_the_host_A": 0.28, "guest_Bader_charge_e": -1.02}}], "at_the_boundary": [{"form": "interstitial, on the plane", "such_places_per_nm2": 9.2, "r²SCAN": {"nearest_site_of_the_clean_cell_A": 1.59, "guest_to_neighbours_A": {"Al": [1.81, 1.81, 2.01], "Rh": [2.33, 2.69, 2.69]}, "guest_Voronoi_volume_A3": 10.1, "largest_move_of_the_host_A": 0.38, "guest_Bader_charge_e": -1.07, "segregation_energy_eV": -1.49}}, {"form": "interstitial, on the plane", "such_places_per_nm2": 4.6, "r²SCAN": {"nearest_site_of_the_clean_cell_A": 1.4, "guest_to_neighbours_A": {"Al": [1.72, 1.72]}, "guest_Voronoi_volume_A3": 11.0, "largest_move_of_the_host_A": 0.36, "guest_Bader_charge_e": -1.03, "segregation_energy_eV": -1.23}}, {"form": "interstitial, on the plane", "such_places_per_nm2": 9.2, "r²SCAN": {"nearest_site_of_the_clean_cell_A": 1.18, "guest_to_neighbours_A": {"Al": [1.71], "Rh": [2.13, 2.13, 2.28]}, "guest_Voronoi_volume_A3": 11.4, "largest_move_of_the_host_A": 0.55, "segregation_energy_eV": -0.51}}, {"form": "interstitial, 1.4 Å from the plane", "such_places_per_nm2": 18.41, "r²SCAN": {"nearest_site_of_the_clean_cell_A": 1.51, "guest_to_neighbours_A": {"Al": [1.8, 1.83], "Rh": [2.18, 2.19, 2.62]}, "guest_Voronoi_volume_A3": 10.4, "largest_move_of_the_host_A": 0.47, "guest_Bader_charge_e": -0.99, "segregation_energy_eV": -0.43}}, {"form": "interstitial, 1.1 Å from the plane", "such_places_per_nm2": 9.2, "r²SCAN": {"nearest_site_of_the_clean_cell_A": 1.52, "guest_to_neighbours_A": {"Al": [1.79, 1.8], "Rh": [2.28, 2.36, 2.38, 2.52]}, "guest_Voronoi_volume_A3": 10.1, "largest_move_of_the_host_A": 0.37, "guest_Bader_charge_e": -1.01, "segregation_energy_eV": -0.26}}], "lowest_form": {"segregation_energy_eV": {"r²SCAN": -1.49, "PBEsol": -1.5, "RPBE": -1.36}, "agreement": "The methods agree on the sign. In r²SCAN, PBEsol and RPBE the boundary binds the guest. They span 0.14 eV, or 9% of the largest."}, "cohesion": {"method": "The cell is parted at the weakest cut that was found for the clean boundary (others may be as weak) by 13 Å of vacuum, with a dipole correction, and relaxed. The change in the work of separation is the guest's energy on the faces less that in its lowest form at the boundary (Rice and Wang's measure), so a positive one strengthens it and a negative one embrittles it. This is ideal brittle parting, with no plasticity, and it matters only as far as the guest gathers there. r²SCAN relaxed 4 of the potential's forms on the faces.", "lab_check": "Too few measurements could be compared to pass or fail our changes to cohesion in conducting compounds. r²SCAN had the right sign for 0 of 2 guests that mechanical tests find to strengthen NiAl's boundaries, or for 2 of 2 with the guest left where the cut finds it. No other compound was checked.", "with_the_guest_in_its_lowest_form_on_or_just_under_either_face": {"form": "added, 1.6 Å beyond the outermost plane of a face that ends in Al and Rh", "r²SCAN": {"guest_to_neighbours_A": {"Al": [1.7]}, "largest_move_of_the_host_A": 0.18, "guest_Bader_charge_e": -0.89, "change_in_work_function_eV": 0.44, "segregation_energy_eV": -5.15}, "change_in_work_of_separation_eV_per_guest": {"r²SCAN": -3.66, "PBEsol": -3.6, "RPBE": -3.66}, "at_this_coverage": {"r²SCAN": {"J_m2": -0.67, "percent_of_the_clean_work": -17.2}}, "agreement": "The methods agree on the sign. In r²SCAN, PBEsol and RPBE it lowers the work of separation of the boundary. They span 0.06 eV, or 2% of the largest."}, "with_the_guest_left_where_that_cut_finds_it": "the same form"}, "structure": {"about": "The lowest form at the boundary, relaxed in r²SCAN, in Å, from the guest outwards. The boundary is normal to z.", "cell": [[8.425, 5.159, 0.0], [-8.425, 5.159, 0.0], [0.0, 0.0, 29.547]], "atoms": "F 0.00 0.00 0.00; Al -0.82 -0.58 1.50; Al -0.82 -0.58 -1.50; Al 1.53 1.30 0.00; Rh 1.72 -1.57 0.00; Rh -0.72 2.19 -1.40; Rh -0.72 2.19 1.40; Rh 1.42 0.38 2.56; Rh 1.42 0.38 -2.56; Al -2.82 1.24 0.00; Rh -2.87 -1.38 0.00; Rh -0.69 -3.07 1.39; Rh -0.69 -3.07 -1.39; Al 1.42 -2.19 2.48; Al 1.42 -2.19 -2.48; Rh -2.81 0.38 2.54; Rh -2.81 0.38 -2.54; Al 3.54 -0.49 1.35; Al 3.54 -0.49 -1.35; Al -0.69 1.27 3.73; Al -0.69 1.27 -3.73; Rh 1.40 3.81 0.00; Rh -0.70 -1.33 3.82; Rh -0.70 -1.33 -3.82; Al 1.40 2.97 2.50; Al 1.40 2.97 -2.50; Al 1.42 -3.99 0.00; Rh 3.52 2.10 1.39; Rh 3.52 2.10 -1.39; Al -2.82 -2.21 2.50; Al -2.82 -2.21 -2.50; Al -2.80 2.98 2.50; Al -2.80 2.98 -2.50; Al -0.70 4.67 -1.35; Al -0.70 4.67 1.35; Al -4.91 -0.50 1.35; Al -4.91 -0.50 -1.35; Al 1.41 -0.45 4.97; Al 1.41 -0.45 -4.97; Al 3.51 1.25 3.75; Al 3.51 1.25 -3.75; Rh 3.52 -1.33 3.79; Rh 3.52 -1.33 -3.80; Al -0.70 -3.91 3.74; Al -0.70 -3.91 -3.74; Rh -0.70 3.85 3.81; Rh -0.70 3.85 -3.81; Rh -4.86 2.07 -1.39; Rh -4.86 2.07 1.39; Rh 1.41 2.13 4.99; Rh 1.41 2.13 -4.99; Al -2.81 -0.46 4.97; Al -2.81 -0.46 -4.97; Al 5.64 1.23 0.00; Rh 5.64 -1.34 0.00; Rh 1.41 -3.04 4.97; Rh 1.41 -3.04 -4.97; Rh -2.80 2.12 4.97; Rh -2.80 2.12 -4.97; Rh 5.62 0.37 2.53; Rh 5.62 0.37 -2.53; Rh -0.70 0.41 6.19; Rh -0.70 0.41 -6.19; Al -4.92 1.25 3.75; Al -4.92 1.25 -3.75; Rh -4.91 -1.32 3.79; Rh -4.91 -1.32 -3.79; Rh -2.80 -3.04 4.97; Rh -2.80 -3.04 -4.97; Al -0.70 -2.18 6.20; Al -0.70 -2.18 -6.21; Al -0.70 2.99 6.19; Al -0.70 2.99 -6.19; Rh 3.51 0.41 6.19; Rh 3.51 0.41 -6.19; Al 3.51 -2.18 6.19; Al 3.51 -2.18 -6.19; Rh -7.01 0.37 -2.53; Rh -7.01 0.37 2.53; Al 5.62 -0.46 4.96; Al 5.62 -0.46 -4.96; Al 1.41 1.27 7.40; Al 1.41 1.27 -7.40; Rh 1.41 -1.31 7.40; Rh 1.41 -1.31 -7.40; Al 3.51 2.99 6.19; Al 3.51 2.99 -6.19; Rh -4.91 0.41 6.19; Rh -4.91 0.41 -6.19; Al -2.81 1.27 7.40; Al -2.81 1.27 -7.40; Rh -2.81 -1.31 7.40; Rh -2.81 -1.31 -7.40; Rh 1.41 3.86 7.41; Rh 1.41 3.86 -7.41; Al 1.41 -3.89 7.40; Al 1.41 -3.89 -7.40; Al -7.02 -0.45 4.96; Al -7.02 -0.45 -4.96; Al -0.70 -0.44 8.61; Al -0.70 -0.44 -8.61; Rh -0.70 2.13 8.61; Rh -0.70 2.13 -8.61; Rh -0.70 -3.03 8.61; Rh -0.70 -3.03 -8.61; Al 3.51 -0.44 8.61; Al 3.51 -0.44 -8.61; Al 5.62 1.27 7.40; Al 5.62 1.27 -7.40; Rh 5.62 -1.31 7.40; Rh 5.62 -1.31 -7.40; Rh 3.51 2.13 8.61; Rh 3.51 2.13 -8.61; Al -0.70 4.72 8.61; Al -0.70 4.72 -8.61; Rh 7.72 0.42 6.20; Rh 7.72 0.42 -6.20; Al -4.91 -0.44 8.61; Al -4.91 -0.44 -8.61; Rh 1.40 0.42 9.83; Rh 1.40 0.42 -9.83; Rh -4.91 2.13 8.61; Rh -4.91 2.13 -8.61; Al 1.40 -2.16 9.84; Al 1.40 -2.16 -9.84; Rh -2.81 0.42 9.83; Rh -2.81 0.42 -9.83; Al 1.40 3.00 9.84; Al 1.40 3.00 -9.84; Al -2.81 -2.16 9.84; Al -2.81 -2.16 -9.84; Al -2.81 3.00 9.84; Al -2.81 3.00 -9.84; Rh -0.70 -1.30 11.00; Rh -0.70 -1.30 -11.00; Al -0.70 1.29 11.05; Al -0.70 1.29 -11.05; Rh 5.62 0.42 9.83; Rh 5.62 0.42 -9.83; Rh 3.51 -1.30 11.00; Rh 3.51 -1.30 -11.00; Al 3.51 1.29 11.05; Al 3.51 1.29 -11.05; Rh -0.70 3.86 11.00; Rh -0.70 3.86 -11.01; Al -0.70 -3.87 11.05; Al -0.70 -3.87 -11.05; Rh -7.02 0.42 9.83; Rh -7.02 0.42 -9.83; Rh -4.91 -1.30 11.00; Rh -4.91 -1.30 -11.01; Al -4.91 1.29 11.05; Al -4.91 1.29 -11.05; Al 1.40 -0.43 12.30; Al 1.40 -0.43 -12.30; Rh 1.40 2.17 12.27; Rh 1.40 2.16 -12.27; Al -2.81 -0.43 12.30; Al -2.81 -0.43 -12.30; Rh 1.40 -2.99 12.27; Rh 1.40 -2.99 -12.27; Rh -2.81 2.16 12.27; Rh -2.81 2.16 -12.27; Rh -2.81 -2.99 12.27; Rh -2.81 -2.99 -12.27; Rh -0.70 0.44 13.40; Rh -0.70 0.44 -13.40; Al 5.61 -0.43 12.30; Al 5.62 -0.43 -12.30; Al -0.70 -2.12 13.43; Al -0.70 -2.12 -13.43; Al -0.70 3.04 13.43; Al -0.70 3.04 -13.43; Rh 3.51 0.44 13.40; Rh 3.51 0.44 -13.40; Al 3.51 -2.12 13.43; Al 3.51 -2.12 -13.43; Al -7.02 -0.43 12.30; Al -7.02 -0.43 -12.30; Rh -0.70 -4.72 13.40; Rh -0.70 -4.72 -13.40; Rh -4.92 0.44 13.40; Rh -4.92 0.44 -13.40; Al -4.92 -2.12 13.43; Al -4.92 -2.12 -13.43; Rh 1.40 -1.26 14.77; Al 1.40 1.31 14.77; Rh -2.81 -1.26 14.77; Al -2.81 1.31 14.77; Al 1.40 -3.84 14.77; Rh 1.40 3.90 14.77; Rh 5.61 -1.26 14.77; Al 5.61 1.31 14.77"}, "run_times": ["relaxations with the learned potential PET-MAD, which propose the guest's sites, 3 runs (128 to 192 atoms): 162 to 295 s each on 16 vCPUs (AMD EPYC, Intel Xeon).", "r²SCAN relaxation, 3 runs (128 to 129 atoms): 92 to 247 s each on 8 vCPUs (AMD EPYC, Intel Xeon).", "r²SCAN single point, with a search for lower electronic states, in the DFT code, 7 runs (128 to 193 atoms): 444 to 2,116 s each on 16 vCPUs (AMD EPYC, Intel Xeon).", "PBEsol stresses of the perfect crystal, for its lattice, in the DFT code (2 atoms): 10 s on 16 vCPUs (AMD EPYC).", "PBEsol single point, with a search for lower electronic states, in the DFT code, 2 runs (128 to 129 atoms): 121 to 157 s each on 16 vCPUs (AMD EPYC).", "RPBE stresses of the perfect crystal, for its lattice, in the DFT code (2 atoms): 8 s on 16 vCPUs (AMD EPYC).", "RPBE single point, with a search for lower electronic states, in the DFT code, 2 runs (128 to 129 atoms): 134 to 224 s each on 16 vCPUs (AMD EPYC, Intel Xeon).", "r²SCAN relaxation, 13 runs (192 to 193 atoms): 190 to 1,296 s each on 16 vCPUs (AMD EPYC).", "r²SCAN single point, with a search for lower electronic states, in the DFT code, in which at least one calculation stopped for want of memory (192 atoms): 1,320 s on 16 vCPUs (AMD EPYC).", "r²SCAN single point, with a search for lower electronic states, in the DFT code, 3 runs (192 to 193 atoms): 56 to 97 s each on one H200.", "PBEsol single point, with a search for lower electronic states, in the DFT code, 4 runs (192 to 193 atoms): 31 to 45 s each on one H200.", "RPBE single point, with a search for lower electronic states, in the DFT code, 4 runs (192 to 193 atoms): 31 to 48 s each on one H200.", "r²SCAN relaxation, 3 runs (192 to 193 atoms): 17 to 32 s each on one H200.", "r²SCAN single point, with a search for lower electronic states, in the DFT code, 4 runs (128 to 433 atoms): 35 to 189 s each on one H100.", "r²SCAN relaxation (433 atoms): 25 s on one H100."]}